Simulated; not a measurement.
{"formula": "MgAu8Zn2", "space_group": "C2/m", "property": "optical response and colour of a metal", "method": {"name": "r²SCAN", "program": "dft", "known_error": "In our tests on 21 metals, its reflectance near 633 nm missed the measured one by 4 percentage points in the median, but by 19 to 28 in copper, TiN and AuAl₂, and in an earlier test by 38 in VN."}, "notes": ["The spectrum is that of independent particles, without local fields or spin–orbit coupling. The free electrons' damping isn't calculated, but taken as 0.1 eV. The transitions between bands are smeared by 0.1 eV, and their lifetimes, which would smooth peaks and dips, are left out.", "A reflectance is a flat surface's at normal incidence, and the colour is that of its mirror reflection in daylight. They and ε are means over polarisations. The film is free-standing and has that mean ε, and the sunlight is AM1.5G. The sphere is far smaller than the wavelength, and a value for a range is a mean over photon energy.", "r²SCAN puts the filled d bands of Au too high, so any transitions from them begin too low, in a true metal by some tenths of an eV.", "The lowest plasmon is taken as the first energy at which ε₁ rises through zero with an ε₂ under 2, or under 5 if that zero is sharp."], "structure": {"cell": {"a": 14.537, "b": 4.084, "c": 6.636, "beta": 110.02}, "sites": [["Mg", "2a", 0, 0, 0], ["Au", "4i", 0.1042, 0, 0.4577], ["Au", "4i", 0.1771, 0, 0.9222], ["Au", "4i", 0.3508, 0, 0.7899], ["Au", "4i", 0.46, 0, 0.2687], ["Zn", "4i", 0.283, 0, 0.3439]], "relaxed_in": "r²SCAN", "starting_structure": "a calculated one from the Alexandria database"}, "values": {"unscreened_plasma_energy_of_free_electrons_eV": 6.63, "least_unscreened_plasma_energy_over_polarisations_eV": 6.21, "polarisation_of_plasmon_and_onset": "in the direction in which the crystal conducts best", "lowest_plasmon_eV": null, "interband_onset_eV": null, "reflectance_percent": {"450 nm": 59, "550 nm": 70, "633 nm": 78, "650 nm": 80}, "permittivity_at_633_nm": {"ε1": -15, "ε2": 9.9}, "interband_ε2": {"0.5 eV": 123, "0.75 eV": 73, "1 eV": 44, "1.25 eV": 25, "1.5 eV": 16, "2 eV": 9.2, "3 eV": 7.5, "5 eV": 4.4}, "plasmonic_quality_−ε1/ε2_at_633_nm": 1.6, "colour_CIELAB": {"L*": 87, "a*": 2, "b*": 10, "C*": 10}, "sunlight_absorbed_by_an_opaque_piece_percent": 22, "daylight_through_a_10_nm_film_percent": 35, "width_of_hyperbolic_range_eV": 0.0, "absorption_of_a_small_sphere_in_water_um2_per_um3": {"400 to 700 nm": 23, "700 to 1350 nm": 2.0}, "mean_interband_ε2_from_800_to_2500_nm": 51}, "ground_state": {"method": "r²SCAN", "program": "dft", "energy_above_hull_meV_per_atom": 3, "magnetic_order": "none"}, "notes_on_the_results": {"notes": ["The free electrons' plasma energy is 6.63 eV (7.1 along b, 6.5 at 22° from a and 6.2 at 42° from c). The plasmon is given for light polarised in the direction in which the crystal conducts best. That polarisation's ε₁ first rises through zero at 5.80 eV, but with an ε₂ of 4.2 that is too damped to count as a plasmon. With such a loss a zero counts only if its width is under a fifth of its energy, and this one's width is more than that energy. That polarisation has no plasmon up to 22 eV.", "For light polarised in the direction in which the crystal conducts best, the ε₂ of the transitions between bands is already over 1 at 0.3 eV, the lowest energy that is looked at, so no onset is given.", "At 633 nm, depending on the polarisation, the reflectance runs from 73 to 83%, a contrast of 10 points.", "The absorption of a small sphere of it in water has no strong, clear peak between 0.5 and 5 eV, but rises to 89 μm² per μm³ by 5 eV. The sphere's plasmon needs ε₁ near −3.5 and a small ε₂.", "From 5.80 eV to 6.01 eV, ε₁ is negative for one polarisation and positive for another. But to count as hyperbolic it has to be larger in size than ε₂ in both, and no such range is 0.05 eV wide. Within that stretch it comes nearest at 5.92 eV, where ε is −0.05 + 4.2i at 9° from c and 0.05 + 4.2i along b."]}, "run_times": {"this_property": ["r²SCAN single point with independent-particle optics (11 atoms, 384 k-points, 151 bands, k·p interpolation between the k-points): 78 s on 16 vCPUs (AMD EPYC)."]}}